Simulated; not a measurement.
{"formula": "Ag6In3Al", "space_group": "P2_1/m", "property": "orbital make-up of the electronic states", "method": {"name": "r²SCAN, with Löwdin's projections of the states", "program": "our DFT code", "known_error": "In our tests on 61 crystals, our DFT code and VASP agreed within 0.05 eV on a centre and 1 point on a share nine times in ten, but another choice of orbitals often changes a share by 10 to 60% of itself, and typically moves a centre by 0.1 eV, or by 0.3 for an early metal's d and 0.7 for a metal's p."}, "notes": ["Our DFT code projects the states on free atoms' orbitals, made orthogonal by Löwdin's method, and our own script averages over energy, so counts and shares are approximate.", "A shell's centre is the mean energy of the middle 80% of its filled states, over all its element's atoms, and its marks are the means around their 10% and 90% points. Its count includes its share of the bonds, so a formally empty shell has one too.", "Energies are from the Fermi level, and states are counted down to −12 eV, or −17 for In 5s, In 5p and Al 3p. A shell may have gaps between its marks, so its centre is a mean and needn't be a level. Weight in a distant band can pull a mark far out, and the centre too.", "Densities of states are of both spins, and are converged to about 5%, except beside narrow peaks and in dips. Those at the Fermi level are averaged over about 0.1 eV, so beside a steep edge they take in its tail.", "The rest of the states lies in shells that aren't named, such as most elements' outer s, or in no orbital, as between the atoms. Most metals' empty p shells aren't projected on, so their neighbours' counts and shares take in part of that weight.", "These states are calculated without spin–orbit coupling, which would split In 5p."], "values": {"filled_shells": {"Ag 4d": {"electrons_per_atom": 9.8, "centre_eV": -5.32, "lower_mark_eV": -6.4, "upper_mark_eV": -4.2}, "In 5s": {"electrons_per_atom": 1.3, "centre_eV": -5.82, "lower_mark_eV": -9.0, "upper_mark_eV": -1.1}, "In 5p": {"electrons_per_atom": 2.4, "centre_eV": -3.62, "lower_mark_eV": -7.5, "upper_mark_eV": -0.7}, "Al 3p": {"electrons_per_atom": 2.5, "centre_eV": -3.68, "lower_mark_eV": -7.0, "upper_mark_eV": -0.6}}, "states_at_the_fermi_level_per_eV_per_atom": 0.3, "mean_states_per_eV_per_atom_in_ranges_from_the_fermi_level": {"−1.5 to 0 eV": 0.3, "−0.3 to 0 eV": 0.29, "0 to 0.3 eV": 0.32, "0 to 1.5 eV": 0.3}, "shares_at_the_fermi_level_percent": {"In 5p": 34, "In 5s": 15, "Al 3p": 14, "Ag 4d": 11, "the rest": 26}, "states_at_the_fermi_level_per_eV_per_atom_of_its_element": {"Ag 4d": 0.055, "In 5s": 0.15, "In 5p": 0.34, "Al 3p": 0.42}}, "structure": {"cell": {"a": 9.449, "b": 4.235, "c": 9.406, "beta": 91.96}, "sites": [["Ag", "2e", 0.0007, 0.25, 0.2748], ["Ag", "2e", 0.1862, 0.25, 0.6347], ["Ag", "2e", 0.2957, 0.25, 0.3553], ["Ag", "2e", 0.3996, 0.25, 0.0566], ["Ag", "2e", 0.6104, 0.25, 0.4514], ["Ag", "2e", 0.8087, 0.25, 0.8313], ["In", "2e", 0.1027, 0.25, 0.9555], ["In", "2e", 0.5077, 0.25, 0.7384], ["In", "2e", 0.6993, 0.25, 0.1516], ["Al", "2e", 0.8991, 0.25, 0.5487]], "relaxed_in": "r²SCAN", "starting_structure": "a calculated one from the Alexandria database"}, "ground_state": {"method": "r²SCAN", "program": "our DFT code", "energy_above_hull_meV_per_atom": 64, "magnetic_order": "none"}, "notes_on_the_results": {"notes": ["Within 1.5 eV of the Fermi level the density of states, per eV and atom and averaged over about 0.1 eV, is highest (0.33) at the lower end of that range. Within 1.5 eV of the Fermi level it is lowest (0.28) at +0.65 eV."]}, "run_times": {"this_property": ["Our DFT code, r²SCAN single point with density of states (20 atoms, 144 k-points, 784-point k-mesh for the density of states): 2.6 min on 16 vCPUs (Intel Xeon)."]}}